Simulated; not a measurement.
{"formula": "Sr3Te2S", "space_group": "I4/mmm", "property": "point defect", "of": {"defect": "interstitial Te"}, "method": {"name": "HSE06 supercell at one k-point, with the atoms held where r²SCAN+rVV10 left them after a search in PBEsol, and corrected for its size", "program": "VASP 6.6.1, with our DFT code for the band gap and the permittivities, and pydefect 0.10.1 for the correction"}, "notes": ["Charges from 0 to −2 were calculated, in a supercell of 54 atoms whose images lie 13.7 Å apart. There, at one mean-value k-point, away from Γ, VASP relaxed twelve defect structures with PBEsol, and then, with r²SCAN+rVV10, the best at each charge that the defect held. A relaxation stops, often at its first step in the second functional, once it is predicted to gain under 4 meV more in the first or 8 meV in the second, and that gain is counted. One that runs out of steps may have up to 50 meV left. The size correction (after Kumagai and Oba) uses a static permittivity of 10.3 to 15.3 by axis.", "The remaining notes are on the crystal's structure and ground state.", "The gap in r²SCAN+rVV10 is typically 20 to 30% too narrow, by our tests.", "With spin–orbit coupling a gap in r²SCAN+rVV10 is usually too narrow, so it needn't be nearer the real one than the gap without."], "caution": "Some of these results are doubtful; see the notes after them.", "values": {"host_band_gap_eV": 2.5, "stable_charges": [0], "further_charges_may_be_stable": true, "transition_levels": []}, "structure": {"cell": {"a": 4.589, "c": 19.305}, "sites": [["Sr", "2a", 0, 0, 0], ["Sr", "4e", 0, 0, 0.3433], ["Te", "4e", 0, 0, 0.168], ["S", "2b", 0, 0, 0.5]], "relaxed_in": "r²SCAN+rVV10", "starting_structure": "a calculated one from the Alexandria database"}, "ground_state": {"method": "r²SCAN+rVV10", "program": "our DFT code", "energy_above_hull_meV_per_atom": 64, "magnetic_order": "none"}, "notes_on_the_results": {"notes": ["VASP then ran HSE06 on three of the defect's structures and on the perfect cell, with the atoms held. Those are the states that were stable in r²SCAN or might become so, and the hybrid hasn't tested any other charge. The valence-band top is the perfect cell's highest level, moved by r²SCAN's step from its k-point to the true top, and the gap of 2.5 eV is HSE06's by our DFT code. These values leave out spin–orbit coupling, which narrows the ground state's gap by 0.26 eV.", "The defect is neutral at every Fermi level, with no level found in the gap. No positive state was found to be stable in the gap. No negative state was found to be stable in the gap (though the crossing (0/−2) lies only 0.02 eV inside the conduction band).", "Counting from the valence-band top, the study from r²SCAN+rVV10's energies, in the same gap, has (0/−2) at 2.50 eV.", "At a charge of 0, it has 6 Sr at 3.22 to 3.44 Å and 1 S at 3.45 Å, and one S atom has moved 3.5 Å away from it.", "No run was made at a positive charge, since the search stops where PBEsol shows no level of the defect's own for more holes, so such a state isn't ruled out.", "Only its likeliest places were calculated, so a lower one may have been missed. At a charge of 0 it has pushed one S so far that it may have taken that atom's site, and left that atom as the interstitial. The two may then cost less apart. Only the nearest neighbours are listed, so longer bonds may be left out.", "HSE06 often makes so wide a gap too narrow, by a few tenths of an eV or, in the widest, by over 2 eV, so levels may lie further from one edge or both than is given, and one just inside the true gap may be missed."], "on_the_method": {"known_error": "This sort of defect wasn't checked systematically, but donors' levels deeper than 0.1 eV were 0.3 eV from measured ones on average, and anion vacancies' 0.5 eV."}}, "run_times": {"this_property": ["Our DFT code, r²SCAN single point, 2 runs (6 atoms): 5 s (75 k-points) and 7 s (243 k-points) on 4 vCPUs (AMD EPYC).", "Our DFT code, r²SCAN single point with band energies, 4 runs (6 atoms): from 5 s (75 k-points, bands at 6 k-points) to 10 s (75 k-points, bands at 50 k-points) on 4 vCPUs, summing to 30 s.", "Our DFT code, HSE06 single point with band energies (6 atoms, 75 k-points, bands at 3 k-points): 66 s on 16 vCPUs (Intel Xeon).", "Our DFT code, r²SCAN DFPT Γ-point phonons, permittivity and Born charges with their ground state (6 atoms, 72 k-points, further k-points of its own for the field's response): 26 s on 16 vCPUs (Intel Xeon).", "pydefect, finite-size charge corrections, 8 runs: 1 to 3 s each on 4 vCPUs (AMD EPYC), summing to 16 s.", "Its runs, timed or not, include those on the perfect crystal, and the semilocal search for the defect's structures."]}}